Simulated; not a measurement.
{"formula": "Sc", "space_group": "P6_3/mmc", "property": "a calculation that gave no result", "of": {"calculation": "magnetocrystalline anisotropy", "settings": {"functional": "r2SCAN", "self-consistent": false}}, "method": {"name": "magnetocrystalline anisotropy, for the crystal as relaxed in r²SCAN", "program": "dft"}, "notes": ["The remaining notes are on the crystal's structure and ground state.", "A crystal with this formula and space group has been made, but this one began from another, predicted structure, and needn't have the same arrangement of atoms.", "r²SCAN can give a metal moments that are too large, or that the real one lacks, and can choose the wrong order."], "structure": {"cell": {"a": 3.28, "c": 10.751}, "sites": [["Sc", "2a", 0, 0, 0], ["Sc", "2c", "1/3", "2/3", 0.25]], "relaxed_in": "r²SCAN", "starting_structure": "a calculated one from the Alexandria database"}, "ground_state": {"method": "r²SCAN", "program": "dft", "energy_above_hull_meV_per_atom": 34, "magnetic_order": "antiferromagnetic"}, "notes_on_the_results": {"notes": ["The anisotropy is not settled, since the spins' response to spin–orbit coupling could not be solved.", "The remaining notes are on the crystal's structure and ground state.", "Another structure of this formula, a measured one (COD 9011704) in space group P6_3/mmc too but with its atoms arranged differently, lies 34 meV per atom below the crystal."]}, "run_times": {"this_calculation": ["r²SCAN single point with force-theorem magnetic anisotropy, stopped by an error (4 atoms, 484 k-points, spin-polarised): 30 s on 16 vCPUs (AMD EPYC)."]}}